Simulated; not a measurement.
{"formula": "Ta2NbC3", "space_group": "Immm", "property": "surface energy and work function", "of": {"face": "(0 0 1)", "termination": "half a plane of NbC, with TaC at 1.59 Å beneath it as cut"}, "method": {"name": "r²SCAN on a slab", "program": "dft", "known_error": "In our r²SCAN tests, work functions were 0.2 eV too low on average and up to 0.7 (37 faces of 16 crystals), and five elements' mean surface energies within 21% of measurement; compounds' are untested."}, "notes": ["The surface stress is rough: in our test on one face of a metal, it went from 0.8 to 1.9 N/m with the mesh and the thickness.", "The cut leaves half of one plane on each side, and a face that ends in a whole plane can have very different values.", "The slab is bare and stoichiometric. A learned potential (PET-OMat) chose its cut and starting positions, from which r²SCAN relaxed it. A reconstruction may have been missed, and no other thickness was tried.", "The values leave out spin–orbit coupling."], "values": {"surface_energy_J_per_m2": 2.44, "work_function_eV": 3.61, "tensile_surface_stress_averaged_over_directions_N_per_m": 2.2, "outer_atoms_move_out_from_slab_middle_A": {"Nb": -0.27, "C": -0.07}}, "structure": {"cell": {"a": 3.159, "b": 4.468, "c": 9.486}, "sites": [["Ta", "4i", 0, 0, 0.3349], ["Nb", "2a", 0, 0, 0], ["C", "2d", 0.5, 0, 0.5], ["C", "4j", 0.5, 0, 0.1697]], "relaxed_in": "r²SCAN", "starting_structure": "a calculated one from the Alexandria database", "slab": {"atoms": 36, "thickness_A": 14.2, "surface_cell": {"a": 4.47, "b": 6.32, "gamma": 90.0}}}, "ground_state": {"method": "r²SCAN", "program": "dft", "energy_above_hull_meV_per_atom": 13, "magnetic_order": "none"}, "notes_on_the_results": {"notes": ["The cut breaks 35.4 Ta–Nb (3.15 to 3.18 Å), 14.2 Nb–C (2.25 Å), 14.2 Ta–C (2.22 Å), 7.1 Nb–Nb (3.16 Å) and 7.1 Ta–Ta (3.13 Å) bonds per nm², for the two new faces together."]}, "run_times": {"this_property": ["The learned potential PET-OMat, first guess at the structure, which DFT may not use (6 atoms): 10 s on 4 vCPUs (AMD EPYC).", "The learned potential PET-OMat, screening and relaxations of candidate slabs, 3 runs (at most 112 atoms): from 32 s (1 face) to 97 s (14 faces) on 16 vCPUs, summing to 2.9 min.", "r²SCAN relaxation in a fixed cell (30 atoms, 81 k-points, cell with vacuum, 6 steps): 25 s on 16 vCPUs (AMD EPYC).", "r²SCAN single point (30 atoms, 104 k-points, cell with vacuum): 21 s on 16 vCPUs (AMD EPYC).", "r²SCAN single point (6 atoms, 3,016 k-points): 69 s on 4 vCPUs (Intel Xeon Platinum 8488C).", "r²SCAN relaxation in a fixed cell, 2 runs (cell with vacuum, 6 steps): 30 s (30 atoms, 81 k-points) and 33 s (36 atoms, 54 k-points) on 16 vCPUs (AMD EPYC).", "r²SCAN single point, 4 runs: from 12 s (6 atoms, 3,718 k-points) to 31 s (12 atoms, 1,638 k-points) on 16 vCPUs (AMD EPYC), summing to 1.7 min.", "Together these used 1.8 vCPU-hours.", "These runs were for 3 cuts of its faces together."]}}